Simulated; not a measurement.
{"formula": "Sr4MgZn", "space_group": "P4/mmm", "property": "plasma frequency and Fermi velocity", "method": {"name": "r²SCAN", "program": "The DFT code and BoltzTraP2 26.3.1", "known_error": "In our tests on 28 metals, its plasma frequencies missed the measured ones by 13% in the median and were mostly too high, most of all in the magnets Fe and FeSn, at 1.7 and 2.6 times the measured."}, "notes": ["BoltzTraP2 interpolated the bands from 1445 irreducible k-points. The sums over the Fermi surface are at 300 K, without spin–orbit coupling. The plasma frequency is Drude's, unscreened. All electrons are taken to have one mean free path λ, which isn't calculated. Correlations that make electrons heavier are left out."], "structure": {"cell": {"a": 4.055, "c": 14.702}, "sites": [["Sr", "2g", 0, 0, 0.3745], ["Sr", "2h", 0.5, 0.5, 0.1475], ["Mg", "1a", 0, 0, 0], ["Zn", "1d", 0.5, 0.5, 0.5]], "relaxed_in": "r²SCAN", "starting_structure": "a calculated one from the Open Quantum Materials Database"}, "values": {"plasma_frequency_eV": 3.35, "rms_fermi_velocity_1e5_m_per_s": 4.27, "resistivity_times_mean_free_path_1e-16_ohm_m2": 21.1, "lowest_plasma_frequency_eV": 3.03, "highest_plasma_frequency_eV": 3.5, "resistivity_times_mean_free_path_along_best_axis_1e-16_ohm_m2": 19.6, "resistivity_times_mean_free_path_along_worst_axis_1e-16_ohm_m2": 24.9}, "ground_state": {"method": "r²SCAN", "program": "dft", "energy_above_hull_meV_per_atom": 25, "magnetic_order": "none"}, "notes_on_the_results": {"notes": ["The plasma frequency is 3.50 eV in the ab plane and 3.03 along c, with a root mean square of 3.35. On their own k-mesh, these sums have 0.95 states per eV and atom at the Fermi level.", "The resistivity times λ is 19.6 × 10⁻¹⁶ Ω m² in the ab plane and 24.9 along c, with a harmonic mean of 21.1."]}, "run_times": {"this_property": ["r²SCAN single point with band energies, 2 runs (6 atoms, 196 k-points): 15 s (bands at 98 k-points) and 16 s (bands at 44 k-points) on 4 vCPUs (AMD EPYC).", "r²SCAN single point with band energies, 7 runs (6 atoms, 196 k-points): from 7 s (bands at 225 k-points) to 19 s (bands at 1,445 k-points) on 16 vCPUs (AMD EPYC), summing to 79 s.", "BoltzTraP2, band interpolation and Boltzmann transport, 5 runs (6 atoms, 6 bands): from 4 s (44 irreducible k-points) to 16 s (1,445 irreducible k-points) on 4 vCPUs (AMD EPYC), summing to 35 s.", "Together these used 25 vCPU-minutes."]}}